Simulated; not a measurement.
{"formula": "AgTe5", "space_group": "Cmcm", "property": "relaxed structure and formation energy", "method": {"name": "r²SCAN+rVV10", "program": "dft", "known_error": "On layered crystals in our tests, it missed measured formation enthalpies by 0.08 eV per atom and volumes by 1.9% on average. Its competing phases and elements may have used any of our builds. Put on one zero, their energies agreed within 0.13 meV per atom in nine of ten, but about one magnetic run in fifty ended in another state."}, "notes": ["A learned potential took the relaxation's first steps, and DFT finished it. No distortion of lower symmetry was looked for, except any that an order of spins or orbitals brings, so the crystal may be unstable against one.", "The values with spin–orbit coupling rest on a further run, with no atom moved. All the others leave it out.", "The hull is built from a list of measured and predicted phases of these elements, in the same method. Most of those were relaxed by a learned potential and then loosely by DFT, which in a few left the potential's cell as it was.", "In our tests the cohesive energies of 22 transition metals missed by 0.4 eV per atom on average, and a compound carries its elements' errors in proportion.", "The states at the Fermi level are averaged over about 0.1 eV.", "A label such as Te1 counts that element's sites, in the structure's order.", "The formation energy is relative to fcc Ag and trigonal Te."], "structure": {"cell": {"a": 6.099, "b": 8.587, "c": 13.457}, "sites": [["Ag", "4c", 0, 0.1241, 0.25], ["Te", "4c", 0, 0.6183, 0.25], ["Te", "8f", 0, 0.1151, 0.5968], ["Te", "8f", 0, 0.3628, 0.0979]], "relaxed_in": "r²SCAN+rVV10", "before_relaxation": {"source": "a calculated one from the Alexandria database", "space_group": "Cmcm", "cell": {"a": 6.071, "b": 8.69, "c": 13.954}, "sites": [["Ag", "4c", 0, 0.1252, 0.25], ["Te", "4c", 0, 0.6218, 0.25], ["Te", "8f", 0, 0.1153, 0.6008], ["Te", "8f", 0, 0.3655, 0.1017]]}}, "values": {"formation_energy_eV_per_atom": 0.002, "energy_above_hull_meV_per_atom": 22, "cohesive_energy_eV_per_atom": 2.61, "band_gap_eV": 0.0, "states_at_fermi_level_per_eV_per_atom": 0.53, "unenhanced_sommerfeld_coefficient_mJ_per_K2_per_mol_of_atoms": 1.24, "density_g_per_cm3": 7.03, "volume_Å3_per_atom": 29.37, "magnetic_order": "none", "formation_energy_with_spin_orbit_eV_per_atom": 0.001, "band_gap_with_spin_orbit_eV": 0.0, "states_at_fermi_level_with_spin_orbit_per_eV_per_atom": 0.51, "dimensions_of_bonding": 2, "is_polar": false, "nearest_neighbours_Å": {"Ag–Te": 2.9, "Te–Te": 3.0}, "neighbours": {"Ag": "6 Te (2 at 2.90, 2 at 2.91 and 2 at 3.05 Å) [AgTe₆ octahedron]", "Te1": "4 Te (2 at 3.00 and 2 at 3.08 Å) and 2 Ag at 3.05 Å", "Te2": "1 Ag at 2.91 Å and 5 Te at 3.06 to 3.37 Å", "Te3": "1 Ag at 2.90 Å and 4 Te (1 at 3.00, 2 at 3.06 and 1 at 3.37 Å)"}, "lowest_mixture_of_other_formulas": [{"formula": "Te", "share_of_atoms": 0.75}, {"formula": "Ag2Te", "space_group": "P2_1/c", "share_of_atoms": 0.25, "formation_energy_eV_per_atom": -0.081, "structure_is_from": "the Materials Project"}], "energy_above_that_mixture_meV_per_atom": 22}, "notes_on_the_results": {"notes": ["Through its 6 Te, Ag shares corners with 2 Ag (Ag–Te–Ag 178°).", "The strongest bonds, judged by their lengths, form layers, and the shortest contact between those is Te–Te at 3.27 Å.", "Learned potentials relaxed some other structures of this formula and put them higher, and DFT didn't calculate them. The nearest is in space group Cc, and is estimated to lie about 210 meV per atom higher.", "The relaxed crystal is itself among the listed phases, one from Alexandria.", "No lower state came from starting with parallel spins."]}, "run_times": {"relaxation_and_ground_state": ["The learned potential PET-MAD, first guess at the structure, which DFT may not use (12 atoms): 14 s on 4 vCPUs (AMD EPYC).", "r²SCAN+rVV10 single point, 4 runs (12 atoms): from 10 s (96 k-points, light settings) to 50 s (96 k-points, spin-polarised, light settings) on 4 vCPUs, summing to 1.8 min.", "r²SCAN+rVV10 relaxation, 2 runs (12 atoms): 64 s (252 k-points, 7 steps) and 1.7 min (96 k-points, 10 steps) on 4 vCPUs.", "r²SCAN+rVV10 single point with band energies (12 atoms, 180 k-points, bands at 134 k-points): 2.9 min on 4 vCPUs (Intel Xeon Platinum 8259CL).", "r²SCAN+rVV10 single point with density of states (12 atoms, 72 k-points, 576-point k-mesh for the density of states): 35 s on 4 vCPUs (Intel Xeon 6975P-C).", "r²SCAN+rVV10+SOC single point with density of states (12 atoms, 72 k-points, 576-point k-mesh for the density of states): 5 s on one H100 GPU.", "Together these used 33 vCPU-minutes and 5 s of an H100."]}}